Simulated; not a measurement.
{"formula": "Ca3GaN3", "space_group": "P6_3/m", "property": "phonon spectrum", "method": {"name": "harmonic phonons by finite displacements in r²SCAN", "program": "The DFT code for the forces and phonopy 4.13 for the interpolation, with our own scripts for the force constants and sums", "known_error": "In our tests of r²SCAN on insulators without moments, the highest optical frequency at Γ, without any longitudinal shift, was typically 1.3% from the measured one (91 crystals) and the entropy at 298 K 1.2% (62), with nine in ten within about 6 and 4%, but one soft polar mode was 30% too low."}, "notes": ["The force constants are from frozen waves at 4 distinct wavevectors, on a superlattice that is at least 10 Å across.", "The LO–TO splitting is from Born charges and ε∞ found by perturbation theory with r²SCAN.", "The optical frequencies at Γ are without the shift of the longitudinal modes.", "The sums over the modes are given whether or not the crystal survives to each temperature, and leave out anharmonicity and thermal expansion.", "An instability between the calculated wavevectors could be missed, as could a weak one to a uniform strain.", "The Debye temperature is that of a Debye spectrum with the same mean frequency, and can lie far from the usual one, which rests on the sound waves.", "The dispersion's lines are in the reciprocal axes of the conventional cell, and run from Γ up to the wave that doubles the primitive cell. A point with * is interpolated, which is least sure for the lowest branches, and can make a real mode imaginary. At ζ = 0 the longitudinal modes have their shift for that direction.", "The remaining notes are on the crystal's structure and ground state.", "The gap in r²SCAN is typically 20 to 30% too narrow, by our tests."], "caution": "The crystal's structure or ground state is in some doubt; see the notes after the results.", "values": {"has_imaginary_modes": false, "highest_frequency_cm-1": 672, "optical_frequencies_at_gamma_cm-1": [135, 135, 143, 173, 173, 173, 176, 186, 186, 201, 201, 204, 214, 214, 253, 258, 266, 288, 288, 294, 294, 294, 294, 302, 318, 318, 328, 362, 385, 386, 386, 438, 438, 587, 587, 608, 608, 625, 632], "highest_longitudinal_frequency_at_gamma_cm-1": 672, "frequencies_at_zone_boundary_cm-1": {"M": [83, 101, 109, 116, 145, 151, 154, 158, 160, 165, 170, 191, 195, 203, 224, 231, 241, 247, 251, 252, 268, 274, 283, 284, 296, 298, 299, 326, 341, 349, 355, 368, 393, 437, 443, 463, 584, 587, 604, 636, 653, 659], "A": [114, 114, 114, 114, 139, 139, 158, 158, 158, 158, 196, 196, 207, 207, 207, 207, 218, 218, 271, 271, 307, 307, 307, 307, 316, 316, 316, 316, 345, 345, 432, 432, 432, 432, 441, 441, 593, 593, 593, 593, 628, 628], "L": [127, 127, 131, 131, 140, 140, 157, 157, 172, 172, 180, 180, 195, 195, 215, 215, 236, 236, 271, 271, 287, 287, 298, 298, 318, 318, 335, 335, 351, 351, 378, 378, 443, 443, 455, 455, 594, 594, 604, 604, 641, 641]}, "dispersion_cm-1": {"(ζ, 0, 0)": {"ζ = 0": [0, 0, 0, 135, 135, 143, 173, 173, 173, 176, 186, 186, 201, 204, 205, 214, 214, 253, 258, 266, 288, 294, 294, 294, 294, 302, 302, 318, 318, 328, 362, 385, 386, 438, 438, 477, 587, 587, 608, 625, 632, 672], "ζ = 1/4*": [53, 54, 90, 128, 137, 147, 159, 166, 169, 171, 179, 189, 189, 203, 220, 227, 228, 244, 255, 262, 278, 285, 288, 288, 298, 298, 300, 323, 331, 337, 358, 380, 389, 437, 440, 472, 584, 587, 606, 631, 640, 668], "ζ = 1/2": [83, 101, 109, 116, 145, 151, 154, 158, 160, 165, 170, 191, 195, 203, 224, 231, 241, 247, 251, 252, 268, 274, 283, 284, 296, 298, 299, 326, 341, 349, 355, 368, 393, 437, 443, 463, 584, 587, 604, 636, 653, 659]}, "(ζ, ζ, 0)": {"ζ = 0": [0, 0, 0, 135, 135, 143, 173, 173, 173, 176, 186, 186, 201, 204, 205, 214, 214, 253, 258, 266, 288, 294, 294, 294, 294, 302, 302, 318, 318, 328, 362, 385, 386, 438, 438, 477, 587, 587, 608, 625, 632, 672], "ζ = 1/3*": [109, 109, 112, 112, 130, 131, 152, 169, 169, 173, 173, 177, 201, 201, 223, 236, 236, 245, 250, 250, 261, 282, 289, 289, 289, 289, 296, 334, 346, 346, 361, 361, 395, 430, 454, 454, 580, 598, 598, 645, 652, 652], "ζ = 1/2": [83, 101, 109, 116, 145, 151, 154, 158, 160, 165, 170, 191, 195, 203, 224, 231, 241, 247, 251, 252, 268, 274, 283, 284, 296, 298, 299, 326, 341, 349, 355, 368, 393, 437, 443, 463, 584, 587, 604, 636, 653, 659]}, "(0, 0, ζ)": {"ζ = 0": [0, 0, 0, 135, 135, 143, 173, 173, 173, 186, 186, 189, 201, 201, 204, 214, 214, 253, 258, 266, 288, 288, 294, 294, 294, 294, 318, 318, 328, 362, 385, 386, 386, 438, 438, 475, 587, 587, 608, 608, 625, 632], "ζ = 1/4*": [64, 64, 104, 135, 135, 135, 162, 162, 171, 171, 178, 192, 206, 206, 210, 213, 213, 246, 261, 270, 298, 298, 302, 302, 305, 305, 317, 317, 332, 357, 404, 406, 406, 438, 438, 467, 587, 587, 603, 603, 626, 631], "ζ = 1/2": [114, 114, 114, 114, 139, 139, 158, 158, 158, 158, 196, 196, 207, 207, 207, 207, 218, 218, 271, 271, 307, 307, 307, 307, 316, 316, 316, 316, 345, 345, 432, 432, 432, 432, 441, 441, 593, 593, 593, 593, 628, 628]}}, "density_of_states": {"bin_width_cm-1": 40, "percent_of_modes": [0, 1, 4, 12, 15, 9, 8, 14, 10, 4, 4, 5, 0, 0, 6, 6, 3]}, "mean_frequency_cm-1": 307, "mean_frequency_by_element_cm-1": {"Ca": 217, "Ga": 222, "N": 424}, "debye_temperature_of_the_mean_frequency_K": 588, "widest_gap_cm-1": 103, "branch_groups": [{"branches": 36, "range_cm-1": [0, 477], "kinetic_energy_percent": {"Ca": 50, "N": 35, "Ga": 15}}, {"branches": 6, "range_cm-1": [580, 672], "kinetic_energy_percent": {"N": 89}}], "zero_point_energy_meV_per_atom": 57.0, "vibrational_free_energy_meV_per_atom": {"50 K": 57, "100 K": 56, "200 K": 46, "298 K": 28, "600 K": -64, "1000 K": -243}, "vibrational_entropy_J_per_K_mol_atoms": {"50 K": 0.9, "100 K": 4.6, "200 K": 13.6, "298 K": 21.0, "600 K": 36.6, "1000 K": 48.9}, "isochoric_heat_capacity_J_per_K_mol_atoms": {"50 K": 2.5, "100 K": 8.9, "200 K": 16.9, "298 K": 20.4, "600 K": 23.6, "1000 K": 24.4}, "isochoric_specific_heat_at_298_K_J_per_g_K": 0.616, "mean_on_site_force_constant_N_per_m": {"Ca": 124, "Ga": 291, "N": 166}, "rms_displacement_along_one_axis_at_298_K_Å": {"Ca": 0.079, "Ga": 0.071, "N": 0.081}, "rms_displacement_along_one_axis_at_0_K_Å": {"Ca": 0.047, "Ga": 0.038, "N": 0.058}, "rms_displacement_by_axis_at_298_K_Å": {"Ca": {"c": 0.079, "perpendicular to c": 0.079}, "Ga": {"c": 0.079, "perpendicular to c": 0.067}, "N": {"c": 0.086, "perpendicular to c": 0.078}}}, "structure": {"cell": {"a": 7.157, "c": 5.05}, "sites": [["Ca", "6h", 0.3515, 0.069, 0.25], ["Ga", "2c", "1/3", "2/3", 0.25], ["N", "6h", 0.0832, 0.6934, 0.25]], "relaxed_in": "r²SCAN", "starting_structure": "a calculated one from the Materials Project"}, "ground_state": {"method": "r²SCAN", "program": "dft", "energy_above_hull_meV_per_atom": 0, "magnetic_order": "none"}, "notes_on_the_results": {"notes": ["The zone's boundary is listed only where a wave doubles the cell. The softest mode there has 55% of its kinetic energy on Ca, 29% on Ga and 16% on N, and moves the atoms mostly perpendicular to c. Ca moves furthest.", "The remaining notes are on the crystal's structure and ground state.", "Learned potentials relaxed some other structures of this formula and put them higher, and DFT didn't calculate them, so one may still be lower."]}, "run_times": {"this_property": ["r²SCAN single point (14 atoms, 6×6×6 k-mesh): 19 s on 4 vCPUs (AMD EPYC).", "r²SCAN single point, 39 runs: from 14 s (14 atoms, 6×6×6 k-mesh) to 43 s (28 atoms, 108 k-points) on 16 vCPUs (AMD EPYC), summing to 20 min.", "r²SCAN DFPT permittivity and Born charges with their ground state (14 atoms, 96 k-points, further k-points of its own for the field's response): 2.1 min on 4 vCPUs (Intel Xeon Platinum 8488C).", "phonopy, phonon spectrum and thermal properties from given force constants (14 atoms): 7 s on 4 vCPUs (Intel Xeon).", "phonopy, phonon density of states from given force constants (14 atoms): 4 s on 4 vCPUs (Intel Xeon).", "phonopy, phonon dispersion from given force constants (14 atoms): 1 s on 4 vCPUs (Intel Xeon).", "Together these used 5.5 vCPU-hours."]}}